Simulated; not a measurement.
{"step": "SiH2Cl2* → SiH2Cl* + Cl*", "face": "CoSi₂(110)", "about": "Part of a network of reactions for the thermal atomic layer deposition of CoSi2 on itself. The slab was cut from the crystal at rev-vdW-DF2's lattice (a = 5.349 Å), and is 7.6 Å thick, with its lowest 60% of atoms held and Co and Si outermost. In rev-vdW-DF2 its surface energy is 16% above that of the lowest face that was tried, (111), at chemical potentials midway between those of the film's equilibria with its two neighbouring solids. In rev-vdW-DF2's tests of this slab with Cl, CO and an adatom, a finer k-mesh than the energies' moved an energy of adsorption by up to 0.03 eV (1.8%), a wider cell (where the site was the same) by 0.02 eV (1.3%), and more held layers by 0.03 eV (1.8%), where the percentages are of those energies' mean size.", "method": "Plane-wave PAW DFT in our DFT code. rev-vdW-DF2 made the structures and vibrations, from starts that learned potentials proposed, and r²SCAN+rVV10, optB88-vdW and RPBE are single points on those structures. optB88-vdW is close kin to rev-vdW-DF2, so their agreement shows little, and RPBE has no dispersion, so it binds large fragments too weakly. A star marks what is adsorbed. Each fragment is alone in its cell on a clean face, where a film that grows is crowded and rough. Energies are electronic, with no zero-point energy unless they say so. The slab is Co30Si60, with its lowest 54 atoms held, in a cell of 1.21 nm² by 25 Å, with a dipole correction. Its k-mesh is 2×2 shifted for structures and 3×3 shifted for energies, which are extrapolated from a Gaussian smearing of 0.2 eV. Each energy had a search for lower electronic states. rev-vdW-DF2's also tested for a magnet, and the other methods have spin only where it found one. Wavenumbers are with the slab held still, so by the reduced mass the stretch of a bond to one of its atoms is too low, by up to about half where that atom is much the lighter. Reactants and products are each at their lowest found, and apart, from runs that aren't among those timed here. For a metal complex that any cycle doses, a whole silane, H2, O2, O3 and N2O, that is only among the forms in which it lands from the gas. Free molecules and solids were relaxed in rev-vdW-DF2 too, in cells and meshes of their own, and each method has one cutoff for them and the slab. Atoms count as bonded within 1.22 times the sum of their covalent radii plus 0.1 Å, and hollows of different stacking aren't told apart.", "search": "The learned potential PET-MAD began 36 scans and 80 guesses with the bonds half made, and refined the lowest, which it also tried at 24 other places. Another learned potential climbed from 32 copies of the lowest tops. DFT tried 4 of the lowest paths, and a lower one may exist. Moves between sites and conformers are taken to be faster than the step. One calculator jumped between all these structures, which is the likely cause of any warning on its trajectory's energy.", "known_errors": ["Against 15 barriers of small molecules on Ru, Rh, Ir and NiAl, derived from measurements (three are those of functionals that match molecular beams, one of them RPBE), the mean absolute error was 0.41 eV (46% of the mean size) in rev-vdW-DF2, 0.50 (55%) in r²SCAN+rVV10, 0.35 (39%) in optB88-vdW and 0.16 (18%) in RPBE. On average rev-vdW-DF2 put the 7 from the gas 0.56 eV (77%) too low, the 5 splittings on the surface 0.29 eV (31%) too low and the 3 recombinations 0.28 eV (22%) too high. In rev-vdW-DF2, 29 differences between them of over 0.2 eV (0.87 on average) were 58% off, and 86% had the right sign. So rev-vdW-DF2 missed our pass mark (0.2 eV and 25%, with differences under 50% off and 85% right in sign). RPBE met it. Trends between faces are barely tested. No measured case had a halogen, a precursor or a large ligand, or was on Mo or a silicide.", "A random 162 steps were searched again on PET-MAD alone, about three times as hard and from another seed. In rev-vdW-DF2 its top was over 0.1 eV lower (about 14% of a typical barrier) in 24, and that much higher in 11. Only 10 of the lower ones were converged saddles that lead to the products, and those were at most 0.5 eV lower.", "As a test of the program alone, VASP made r²SCAN+rVV10 single points on the same structures for 1099 steps of smaller fragments without spin. Its barriers differed from our DFT code's by a mean 0.004 eV (0.6% of their mean size), and by at most 0.03."], "outcome": "The top is a saddle that was converged on DFT's forces, with a negative curvature along its mode. DFT relaxations from its two sides gave the structures before and after it. Those could stop at 0.05 eV/Å, so either may be a shelf and no true minimum.", "top_above_the_reactants_eV": {"r²SCAN+rVV10": 0.45, "optB88-vdW": 0.48, "RPBE": 0.73}, "top_above_the_free_molecule_eV": {"rev-vdW-DF2": 0.0, "r²SCAN+rVV10": -0.03, "optB88-vdW": -0.02, "RPBE": 0.9, "range": "0.93 eV, 392% of their mean size (0.03 eV without RPBE)", "signs": "too near zero to tell"}, "reaction_energy_eV": {"rev-vdW-DF2": -0.94, "r²SCAN+rVV10": -1.22, "optB88-vdW": -0.8, "RPBE": -0.64, "range": "0.58 eV, 64% of their mean size (0.42 eV without RPBE)", "signs": "agree"}, "rates": {"about": "By transition-state theory, at kT/h over the highest in free energy of the top and the two sides, with no tunnelling, diffusion or count of equivalent paths. Where two fragments meet, a constant is per site, and is to be multiplied by both coverages. The adsorbate's atoms vibrate harmonically on a rigid slab, with imaginary modes and those under 50 cm⁻¹ raised to that, which understates the entropy of what is loosely bound.", "°C": [200, 300, 400], "forward": {"rev-vdW-DF2_zero_point_change_to_the_top_eV": -0.03, "rev-vdW-DF2_prefactor_over_the_top_at_300_°C_per_s": "6.7e+11", "log10_rate_constant_per_s": {"rev-vdW-DF2": [7.6, 8.4, 8.9], "r²SCAN+rVV10": [7.4, 8.2, 8.8], "optB88-vdW": [7.1, 7.9, 8.5], "RPBE": [4.4, 5.7, 6.7], "range": [3.2, 2.7, 2.2], "range_without_RPBE": [0.5, 0.5, 0.4]}}, "backward": {"rev-vdW-DF2_zero_point_change_to_the_top_eV": 0.0, "rev-vdW-DF2_prefactor_over_the_top_at_300_°C_per_s": "7.2e+12", "log10_rate_constant_per_s": {"rev-vdW-DF2": [-1.7, 0.9, 2.7], "r²SCAN+rVV10": [-4.9, -1.8, 0.4], "optB88-vdW": [-0.8, 1.6, 3.3], "RPBE": [-1.7, 0.9, 2.7], "range": [4.1, 3.4, 2.9], "range_without_RPBE": [4.1, 3.4, 2.9]}}, "from_the_gas": {"about": "Of an ideal gas that is trapped at every collision, and then either leaves or takes this step, on 15 sites a nm².", "collisions_per_site_and_s_at_10_Pa": [8000.0, 7300.0, 6700.0], "log10_chance_per_collision": {"rev-vdW-DF2": [-4.4, -4.2, -4.1], "r²SCAN+rVV10": [-4.1, -4.0, -3.9], "optB88-vdW": [-4.2, -4.0, -3.9], "RPBE": [-14.0, -12.2, -10.8], "range": [9.9, 8.2, 6.9], "range_without_RPBE": [0.3, 0.2, 0.2]}}}, "in_rev-vdW-DF2": {"apart": {"SiH2Cl2*": "Cl to 1 Co", "Cl*": "Cl to 1 Co and 1 Si", "SiH2Cl*": "Si to 1 Co and 1 Si; H to 1 Co"}, "along_the_path": {"before": {"eV_against_the_top_on_the_structures_mesh": -0.41, "parting_Cl1–Si2_Å": 2.06, "bonded": "no bond to the slab"}, "top": {"eV_against_the_top_on_the_structures_mesh": 0.0, "parting_Cl1–Si2_Å": 2.2, "bonded": "Cl to 1 Co (×2); Si to 1 Si"}, "after": {"eV_against_the_top_on_the_structures_mesh": -0.98, "parting_Cl1–Si2_Å": 3.66, "bonded": "Cl to 1 Co and 1 Si; Si to 1 Si; Cl to 1 Co"}}, "at_the_top": {"bonds_to_the_slab_Å": {"Cl1–Co(s)": [2.39], "Si2–Si(s)": [2.69], "Cl5–Co(s)": [2.39]}, "own_bonds_Å": {"Cl1–Si2": 2.2, "Si2–H3": 1.5, "Si2–H4": 1.5, "Si2–Cl5": 2.19}, "bader_charge_e": -0.23, "bader_charges_e": {"Cl1": -0.66, "Si2": 2.35, "H3": -0.64, "H4": -0.62, "Cl5": -0.66}, "work_function_eV": {"clean": 5.09, "with_it": 5.05}, "d_band_centre_of_the_bonded_atoms_when_clean_eV": -1.17, "largest_move_of_a_slab_atom_Å": 0.12, "wavenumbers_cm-1": "57i 54 65 89 114 144 200 307 321 513 517 859 975 2067 2120", "structure_Å": "Cl1 0.00 0.00 2.46; Si2 0.39 2.15 2.74; H3 0.10 2.03 4.20; H4 1.80 2.68 2.73; Cl5 -1.29 3.53 2.47; Co(s) -0.31 -0.18 0.10; Si(s) 0.34 2.12 0.04; Co(s) -1.60 3.49 0.10"}}, "notes": ["SiH2Cl2* is taken as it lands from the gas, with no full bond from its Si to the slab. A form with one may be much lower, and may be the one in which it lands on another face.", "In RPBE the reactant lies above the free molecule at this structure, so that method's rates here mean little."], "doubts": ["Some of these results are doubtful; see the notes after them."], "notes_on_the_results": {"doubts": ["On PET-MAD the molecule broke as it landed in 38 of 112 tries, so it probably also has a faster way to split than this one."]}, "run_times": ["a search for a fragment's poses with the learned potential PET-MAD (95 atoms): 604 s on 16 vCPUs (AMD EPYC).", "a search for a step's saddles with the learned potential PET-MAD (95 atoms): 4,544 s on 16 vCPUs (AMD EPYC).", "rev-vdW-DF2 search for a saddle and its ends in our DFT code, with the learned potential PET-MAD choosing the steps, 3 runs (95 atoms): 585 to 2,072 s each on 16 vCPUs (AMD EPYC, Intel Xeon).", "rev-vdW-DF2 relaxation of a slab in our DFT code (90 atoms): 25 s on 16 vCPUs (AMD EPYC).", "rev-vdW-DF2 single point on a slab in our DFT code, with a search for lower electronic states, 3 runs (90 to 95 atoms): 59 to 470 s each on 16 vCPUs (AMD EPYC, Intel Xeon).", "r²SCAN+rVV10 single point on a slab in our DFT code, with a search for lower electronic states, 2 runs (90 to 95 atoms): 132 to 265 s each on 16 vCPUs (AMD EPYC, Intel Xeon).", "optB88-vdW single point on a slab in our DFT code, with a search for lower electronic states, 2 runs (90 to 95 atoms): 45 to 154 s each on 16 vCPUs (AMD EPYC, Intel Xeon).", "RPBE single point on a slab in our DFT code, with a search for lower electronic states, 2 runs (90 to 95 atoms): 38 to 86 s each on 16 vCPUs (AMD EPYC, Intel Xeon).", "searches for saddles and their ends with a learned potential, and not DFT (95 atoms): 25 s on one shared H100.", "rev-vdW-DF2 relaxation of a held top in our DFT code, with the learned potential PET-MAD choosing the steps (95 atoms): 178 s on 16 vCPUs (Intel Xeon).", "rev-vdW-DF2 force constants of an adsorbate by finite differences in our DFT code (95 atoms): 383 s on 16 vCPUs (AMD EPYC)."]}